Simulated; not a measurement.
{"material": "I4/mcm Co₂B(211) on Pm-3m LuMg(100)", "family": "joints between two conductors", "design": {"substrate": "LuMg", "film": "Co2B", "fit": 1}, "method": "One abrupt interface between two stoichiometric slabs in vacuum, at 0 K, with the film strained to the substrate. Indices are on the axes of each space group's standard setting. Each crystal was relaxed beforehand in r²SCAN+rVV10 in VASP. The learned potential PET-MAD ranked its faces and endings, and with D3 chose the arrangement, and but for magnetic metals and some other magnets set the film's thinning and inner displacements and each slab's far face, which DFT holds as they are. r²SCAN+rVV10 in our DFT code (PAW, 480 eV, dipole correction) relaxed up to 6 Å on each side of the interface, and the same atoms of each slab alone, for up to three pairs of endings. The values are those of the pair with the highest work of separation less the cost of its two cuts, which is the potential's less what the bare slabs gain in DFT.", "check_against_measurements": {"summary": "The works were compared with published values for 30 pairs. The 6 pairs of solid elements, whose values rest on estimated surface energies, were 0.27 J/m² off (root mean square), but the 24 of a metal on a carbide, nitride or boride, mostly measured as liquid drops and then raised by 28% (the median by which the solid metals' calculated surface energies exceed their liquids' measured surface tensions), were 1.3 J/m² too high on average, and their differences hardly beat predicting none (1.15 against 1.26 J/m²). The work functions of 41 faces, nearly all of elements, were 0.31 eV off, and 0.11 eV too low on average. Works between other compounds, and the distance, are unchecked. About a fifth of the library was added after this comparison: most of its magnets, ordered alloys and semimetals, every crystal of over 24 atoms, and those with Pr, Nd or a noble gas.", "properties": {"work of separation": {"bar": "missed, with an error in a change of 1.18 J/m², against a bar of 0.45 and 1.44 for predicting no change", "least_change_taken_as_resolved": "1.45 J/m²"}, "contact potential": {"bar": "missed, with an error in a change of 0.41 eV, against a bar of 0.30 and 0.82 for predicting no change", "least_change_taken_as_resolved": "0.45 eV"}}}, "known_limit": "Where our DFT code holds a lanthanide's 4f shell in the core, it uses pslibrary's PAW files with an added f projector. That projector was set by agreement with VASP, so a repeat in VASP isn't wholly independent.", "warnings": ["The 4f electrons of Lu are held in the core, as for a trivalent atom, by pslibrary's PAW files with an added f projector that was set by agreement with VASP.", "Nothing tests whether the two crystals would react, or whether this interface could be grown. Other faces, endings or oxygen contents can give very different values."], "substrate": {"formula": "LuMg", "space_group": "Pm-3m", "lattice_lengths_A": [3.71, 3.71, 3.71], "face": "(100)", "cells_in_the_ending": 1, "outer_planes_before_relaxing": "Lu, Mg at 1.9 Å", "bare_work_function_eV": 3.23}, "film": {"formula": "Co2B", "space_group": "I4/mcm", "lattice_lengths_A": [4.914, 4.914, 4.244], "face": "(211)", "cells_in_the_ending": 1, "outer_planes_before_relaxing": "CoB, Co₂ at 0.5 Å, CoB at 0.9 Å, CoB at 2.0 Å", "note": "The lattice lengths are the unstrained crystal's, and the bare levels the strained film's.", "bare_work_function_eV": 4.94}, "fit": "2 cells of Co₂B(211) on 4 of LuMg(100), with [11-3] along [010], in 55.0 Å² and 104 atoms; the film is strained by +3.1% and +1.7% in the plane and −2.6% along its normal", "values": {"work_of_separation_J_per_m2": 3.93, "shortest_distance_across_A": 2.52, "contact_potential_eV": 1.71}, "standard_errors": {}, "definitions": {"work_of_separation_J_per_m2": "The energy to part the interface into two relaxed slabs, with the film still strained.", "shortest_distance_across_A": "The shortest distance between an atom of the substrate and one of the film.", "contact_potential_eV": "The film's work function less the substrate's, on the bare faces that join."}, "search": ["the learned potential PET-MAD, with D3's dispersion, relaxed 32 placings of 2 pairs of endings, and has a work of separation of 4.23 J/m² for this one", "LuMg ends, before relaxing and in one cell of its face, in Lu, Mg at 1.9 Å", "Co₂B ends, before relaxing and in one cell of its face, in CoB, Co₂ at 0.5 Å, CoB at 0.9 Å, CoB at 2.0 Å", "the potential has no spin, and was given Ni in place of Co", "in the search, ferromagnetic Co₂B kept its bulk's structure throughout"], "other_endings": ["in the same DFT with LuMg ending in Mg, Lu at 1.9 Å, which ranks 1.22 J/m² behind: contact potential +1.41 eV and work of separation 2.70 J/m² (its joined cell's furthest atom, of Lu, moved 1.07 Å)"], "bonding": "shortest distance across 2.52 Å (B–Lu, the film's atom first); contacts within 1.17 times their covalent radii and 0.7 Å of both atoms' shortest: B–Lu 10.9 per nm² at 2.52–2.96 Å, Co–Lu 25.4 per nm² at 2.53–3.21 Å", "structure": {"cell_A": [[-7.419, 0.0, 0.0], [-3.71, -7.419, 0.0], [0.0, 0.0, 38.4]], "symbols": "Mg Lu Mg Lu Mg Lu Mg Lu Mg Lu Mg Lu Mg Lu Mg Lu Mg Lu Mg Lu Mg Lu Mg Lu Mg Lu Mg Lu Mg Lu Mg Lu B Co Co Co Co B B Co Co Co Co B B Co Co Co Co B B Co Co Co Co B B Co Co Co Co B B Co Co Co Co B B Co Co Co Co B B Co Co Co Co B B Co Co Co Co B B Co Co Co Co B B Co Co Co Co B B Co Co Co Co B", "substrate_atoms": 32, "positions_from_the_learned_potential_A": [[-5.56, -1.86, 6.6], [-7.42, -3.71, 8.5], [-5.56, -1.86, 10.35], [-7.42, -3.71, 12.16], [-5.56, -1.85, 14.02], [-7.44, -3.7, 15.84], [-5.51, -1.87, 17.56], [-7.83, -3.72, 19.71], [-1.85, -1.86, 6.6], [-3.71, -3.71, 8.5], [-1.85, -1.86, 10.35], [-3.71, -3.71, 12.16], [-1.85, -1.85, 14.02], [-3.7, -3.7, 15.8], [-1.87, -1.86, 17.65], [-4.33, -3.82, 19.71], [-5.56, -5.57, 6.6], [-3.71, -0.0, 8.5], [-5.56, -5.57, 10.35], [-3.71, 0.0, 12.16], [-5.56, -5.56, 14.02], [-7.43, -7.41, 15.84], [-5.52, -5.57, 17.51], [-6.91, -7.25, 19.65], [-9.27, -5.57, 6.6], [-7.42, -0.0, 8.5], [-9.27, -5.57, 10.35], [0.0, 0.0, 12.16], [-9.27, -5.56, 14.02], [-7.42, -0.03, 15.82], [-9.34, -5.55, 17.62], [-6.87, -0.15, 19.74], [-6.96, -5.12, 31.8], [-3.25, -4.56, 31.65], [-8.17, -3.41, 31.34], [-5.71, -3.41, 31.32], [-8.78, -5.97, 31.01], [-6.92, -1.7, 30.85], [-5.01, -1.99, 29.9], [-6.86, -5.14, 29.75], [-4.37, -3.99, 29.44], [-9.33, -4.0, 29.42], [-6.83, -2.84, 29.11], [-8.68, -5.99, 28.95], [-6.78, -6.29, 28.0], [-3.06, -5.73, 27.85], [-7.98, -4.58, 27.54], [-5.52, -4.58, 27.52], [-8.59, -7.14, 27.21], [-6.73, -2.87, 27.05], [-4.83, -3.16, 26.1], [-6.68, -6.31, 25.95], [-6.04, -1.45, 25.64], [-9.14, -5.17, 25.62], [-6.64, -4.01, 25.31], [-8.49, -7.16, 25.15], [-8.44, -3.75, 24.2], [-4.73, -3.19, 24.05], [-7.8, -5.75, 23.74], [-7.19, -2.04, 23.72], [-2.84, -4.6, 23.41], [-6.54, -4.04, 23.25], [-4.64, -4.33, 22.3], [-8.34, -3.78, 22.15], [-5.85, -2.62, 21.84], [-8.95, -6.34, 21.82], [-6.46, -5.18, 21.51], [-2.74, -4.62, 21.35], [-1.4, -1.41, 31.8], [-5.1, -0.85, 31.65], [-6.32, -7.11, 31.34], [-3.85, -7.12, 31.32], [-3.21, -2.26, 31.01], [-5.06, -5.41, 30.85], [-3.16, -5.7, 29.9], [-1.3, -1.43, 29.75], [-6.22, -0.28, 29.44], [-3.76, -0.29, 29.42], [-4.98, -6.55, 29.11], [-3.11, -2.28, 28.95], [-8.63, -2.58, 28.0], [-4.91, -2.02, 27.85], [-2.42, -0.87, 27.54], [-7.38, -0.87, 27.52], [-3.03, -3.43, 27.21], [-4.88, -6.58, 27.05], [-10.39, -6.87, 26.1], [-8.53, -2.6, 25.95], [-4.18, -5.16, 25.64], [-3.57, -1.46, 25.62], [-1.08, -0.3, 25.31], [-2.93, -3.45, 25.15], [-2.88, -0.04, 24.2], [-10.29, -6.9, 24.05], [-2.23, -2.04, 23.74], [-5.34, -5.75, 23.72], [-4.7, -0.89, 23.41], [-0.98, -0.33, 23.25], [-6.5, -0.62, 22.3], [-2.78, -0.07, 22.15], [-3.99, -6.33, 21.84], [-3.39, -2.63, 21.82], [-0.89, -1.47, 21.51], [-4.6, -0.92, 21.35]], "relaxed_positions_A": [[-5.56, -1.86, 6.6], [-7.42, -3.71, 8.5], [-5.56, -1.86, 10.35], [-7.42, -3.71, 12.16], [-5.56, -1.85, 14.02], [-7.42, -3.7, 15.84], [-5.52, -1.89, 17.57], [-7.86, -3.71, 19.8], [-1.85, -1.86, 6.6], [-3.71, -3.71, 8.5], [-1.85, -1.86, 10.35], [-3.71, -3.71, 12.16], [-1.85, -1.85, 14.02], [-3.67, -3.73, 15.83], [-1.89, -1.88, 17.67], [-4.31, -3.85, 19.71], [-5.56, -5.57, 6.6], [-3.71, -0.0, 8.5], [-5.56, -5.57, 10.35], [-3.71, 0.0, 12.16], [-5.56, -5.56, 14.02], [-7.45, -7.43, 15.82], [-5.59, -5.58, 17.54], [-6.89, -7.32, 19.75], [-9.27, -5.57, 6.6], [-7.42, -0.0, 8.5], [-9.27, -5.57, 10.35], [0.0, 0.0, 12.16], [-9.27, -5.56, 14.02], [-7.44, -0.02, 15.85], [-9.27, -5.58, 17.63], [-6.9, -0.14, 19.74], [-6.94, -5.09, 31.86], [-3.23, -4.53, 31.71], [-8.15, -3.38, 31.4], [-5.69, -3.39, 31.38], [-8.76, -5.94, 31.07], [-6.9, -1.67, 30.91], [-5.0, -1.97, 29.96], [-6.84, -5.12, 29.81], [-4.35, -3.96, 29.5], [-9.31, -3.97, 29.47], [-6.81, -2.82, 29.16], [-8.66, -5.97, 29.01], [-6.76, -6.26, 28.06], [-3.04, -5.7, 27.91], [-7.96, -4.55, 27.6], [-5.5, -4.56, 27.57], [-8.57, -7.11, 27.26], [-6.71, -2.84, 27.11], [-4.81, -3.14, 26.16], [-6.66, -6.26, 25.99], [-6.01, -1.42, 25.67], [-9.13, -5.17, 25.67], [-6.63, -3.97, 25.33], [-8.45, -7.14, 25.18], [-8.49, -3.72, 24.32], [-4.71, -3.17, 24.05], [-7.78, -5.72, 23.73], [-7.17, -2.02, 23.72], [-2.83, -4.6, 23.47], [-6.45, -4.0, 23.22], [-4.6, -4.28, 22.25], [-8.35, -3.76, 22.28], [-5.9, -2.61, 21.72], [-8.85, -6.3, 21.67], [-6.42, -5.19, 21.56], [-2.69, -4.65, 21.47], [-1.38, -1.38, 31.86], [-5.08, -0.82, 31.71], [-6.3, -7.09, 31.4], [-3.84, -7.1, 31.38], [-3.2, -2.23, 31.07], [-5.04, -5.38, 30.91], [-3.14, -5.68, 29.96], [-1.28, -1.41, 29.81], [-6.2, -0.26, 29.5], [-3.74, -0.26, 29.47], [-4.96, -6.53, 29.16], [-3.09, -2.26, 29.01], [-8.61, -2.55, 28.06], [-4.9, -1.99, 27.91], [-2.4, -0.84, 27.6], [-7.36, -0.85, 27.57], [-3.01, -3.4, 27.26], [-4.86, -6.55, 27.11], [-10.37, -6.85, 26.16], [-8.51, -2.56, 26.0], [-4.15, -5.13, 25.68], [-3.58, -1.46, 25.67], [-1.06, -0.25, 25.33], [-2.88, -3.43, 25.19], [-2.92, -0.01, 24.31], [-10.27, -6.88, 24.05], [-2.18, -1.98, 23.79], [-5.33, -5.73, 23.76], [-4.7, -0.89, 23.45], [-0.9, -0.26, 23.23], [-6.46, -0.58, 22.24], [-2.8, -0.06, 22.25], [-3.98, -6.24, 21.83], [-3.29, -2.56, 21.77], [-0.94, -1.46, 21.58], [-4.76, -0.96, 21.42]], "largest_force_eV_per_A": 0.059}, "run_times": ["structure search with the learned potential PET-MAD and D3 (104 atoms): 144 s on 16 vCPUs (AMD EPYC).", "r²SCAN+rVV10 relaxation of a slab in our DFT code, 6 runs (32 to 104 atoms): 78 to 6,521 s each on 16 vCPUs (AMD EPYC, Intel Xeon).", "r²SCAN+rVV10 single point of a slab in our DFT code, 2 runs (104 atoms): 1,614 to 2,392 s each on 60 vCPUs (AMD EPYC).", "r²SCAN+rVV10 single point of a slab in our DFT code, 2 runs (32 atoms): 30 to 47 s each on 16 vCPUs (AMD EPYC).", "r²SCAN+rVV10 relaxation of a slab in our DFT code (72 atoms): 414 s on 16 vCPUs (AMD EPYC).", "r²SCAN+rVV10 single point of a slab in our DFT code (72 atoms): 208 s on 16 vCPUs (AMD EPYC).", "a step, with no result as it stopped with an error, 4 runs: 5 to 9 s each on 16 vCPUs (AMD EPYC, Intel Xeon)."]}